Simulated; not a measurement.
{"formula": "HfAu2Zn", "space_group": "Fm-3m", "property": "Mössbauer parameters", "of": {"nucleus": "197Au"}, "method": {"name": "r²SCAN", "program": "dft", "known_error": "In our tests on ten salts, and no alloy, its splittings missed the measured ones by 0.4 mm/s on average, and by as much where they were small."}, "notes": ["The parameters are for atoms at rest. They are calculated with harder PAW data than usual. Velocities are for the γ ray of 77.3 keV.", "The line was fitted to shifts from −1.47 to +2.45 mm/s, so one outside that range may be further off.", "The values leave out spin–orbit coupling."], "values": {"sites": {"Au": {"isomer_shift_mm_per_s": null, "quadrupole_splitting_mm_per_s": 0}}}, "structure": {"cell": {"a": 6.538}, "sites": [["Hf", "4a", 0, 0, 0], ["Au", "8c", 0.25, 0.25, 0.25], ["Zn", "4b", 0.5, 0.5, 0.5]], "relaxed_in": "r²SCAN", "starting_structure": "a calculated one from the Materials Project"}, "ground_state": {"method": "r²SCAN", "program": "dft", "energy_above_hull_meV_per_atom": 10, "magnetic_order": "none"}, "notes_on_the_results": {"notes": ["At Au the isomer shift comes out as +4.86 mm/s.", "By Löwdin's projections, Au's d orbitals hold 9.59 electrons. These counts move charge from anions to cations, so they compare only between sites with like neighbours, and to about 0.03 electron.", "The isomer shift is against a source in Pt, from the density at the nucleus by a straight line that is fitted to the measured shifts of 12 sites. It misses those by nearly a fifth of their range, so the shift isn't given as a value."]}, "run_times": {"this_property": ["r²SCAN single point with electric field gradients, 2 runs (4 atoms, 800 eV cutoff): 31 s (18×18×18 k-mesh) and 45 s (24×24×24 k-mesh) on 4 vCPUs (AMD EPYC).", "r²SCAN single point (4 atoms, 15×15×15 k-mesh): 14 s on 4 vCPUs (AMD EPYC).", "Together these used 6.0 vCPU-minutes."]}}